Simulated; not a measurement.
{"formula": "Sc6HfZr3", "space_group": "P2_1/m", "property": "Bader charges", "method": {"name": "r²SCAN, with Bader's analysis of the density", "program": "our DFT code", "known_error": "In our tests on over 100 crystals, our DFT code's and VASP's mean charges of an element differed by 0.01 e in the median, and by about 0.3 e at most, in perchlorates, where our DFT code's match a calculation with all the electrons."}, "notes": ["Sites are numbered by element in the order of the structure's list, and are given only where an element's atoms differ by 0.05 e or more.", "A Bader charge is not an oxidation state: in a salt it's usually smaller, and in an alloy it also counts how the atoms share the space.", "Our own script averages the atoms' charges, and gives any maximum of the density on a bond between two like atoms of a non-metal or metalloid to those atoms.", "Electrons between the atoms, as in an electride, count as an atom's unless the density has a maximum there.", "The values leave out spin–orbit coupling.", "The remaining notes are on the crystal's structure and ground state.", "r²SCAN can give a metal moments that are too large, or that the real one lacks, and can choose the wrong order."], "caution": "The crystal's structure or ground state is in some doubt; see the notes after the results.", "structure": {"cell": {"a": 10.168, "b": 3.199, "c": 15.523, "beta": 109.17}, "sites": [["Sc", "2e", 0.0421, 0.25, 0.1083], ["Sc", "2e", 0.1498, 0.25, 0.7987], ["Sc", "2e", 0.247, 0.25, 0.5036], ["Sc", "2e", 0.4544, 0.25, 0.392], ["Sc", "2e", 0.5623, 0.25, 0.1015], ["Sc", "2e", 0.6572, 0.25, 0.8114], ["Hf", "2e", 0.8445, 0.25, 0.6832], ["Zr", "2e", 0.2449, 0.25, 0.9985], ["Zr", "2e", 0.3492, 0.25, 0.6995], ["Zr", "2e", 0.9399, 0.25, 0.3904]], "relaxed_in": "r²SCAN", "starting_structure": "a calculated one from the Alexandria database"}, "values": {"mean_charges_e": {"Sc": 0.96, "Hf": -1.82, "Zr": -1.31}, "charges_of_unlike_sites_e": {"Sc1": 1.06, "Sc2": 0.84, "Sc3": 0.86, "Sc4": 1.04, "Sc5": 1.08, "Sc6": 0.87, "Zr1": -2.05, "Zr2": -1.84, "Zr3": -0.04}, "mean_basin_volumes_Å3": {"Sc": 16.0, "Hf": 39.1, "Zr": 34.4}}, "ground_state": {"method": "r²SCAN", "program": "our DFT code", "energy_above_hull_meV_per_atom": 60, "magnetic_order": "ferromagnetic", "kind_of_order_is_decided_in_this_method": false}, "notes_on_the_results": {"notes": ["The remaining notes are on the crystal's structure and ground state.", "The magnetic order is undecided, since the lowest states are too close to rank with confidence."]}, "run_times": {"this_property": ["Our DFT code, r²SCAN single point with Bader charges (20 atoms, 240 k-points, spin-polarised): 2.8 min on 16 vCPUs (AMD EPYC)."]}}